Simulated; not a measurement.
{"formula": "C8H10N2", "space_group": "P2_1/c", "property": "orbital make-up of the electronic states", "method": {"name": "r²SCAN+rVV10, with Löwdin's projections of the states", "program": "our DFT code", "known_error": "In our tests on 61 crystals, our DFT code and VASP agreed within 0.05 eV on a centre and 1 point on a share nine times in ten, but another choice of orbitals often changes a share by 10 to 60% of itself, and typically moves a centre by 0.1 eV, or by 0.3 for an early metal's d and 0.7 for a metal's p."}, "notes": ["Our DFT code projects the states on free atoms' orbitals, made orthogonal by Löwdin's method, and our own script averages over energy, so counts and shares are approximate.", "A shell's centre is the mean energy of the middle 80% of its filled states, over all its element's atoms, and its marks are the means around their 10% and 90% points. Its count includes its share of the bonds, so a formally empty shell has one too.", "What a shell has below the lowest energy that is counted, as in the 2s bands of N, O and F, is left out, so its count can be short.", "Energies are from the valence-band top, and states are counted down to −12 eV. A shell may have gaps between its marks, so its centre is a mean and needn't be a level. Weight in a distant band can pull a mark far out, and the centre too.", "The shares of the highest filled and the lowest empty state are means over any states that are degenerate with them. Those within 0.3 eV can differ, since a flatter band nearby can outweigh that state.", "The rest of the states lies in shells that aren't named, such as most elements' outer s, or in no orbital, as between the atoms.", "The remaining notes are on the crystal's structure and ground state.", "In a crystal of molecules, the gap in r²SCAN+rVV10 was typically 35 to 45% narrower than by G₀W₀ in our tests."], "structure": {"cell": {"a": 6.477, "b": 6.722, "c": 8.714, "beta": 116.28}, "sites": [["C", "4e", 0.0514, 0.0495, 0.2292], ["C", "4e", 0.2876, 0.0722, 0.359], ["C", "4e", 0.3021, 0.0374, 0.5381], ["C", "4e", 0.4518, 0.5664, 0.8251], ["H", "4e", 0.1871, 0.1412, 0.5589], ["H", "4e", 0.243, 0.6136, 0.0442], ["H", "4e", 0.3351, 0.2275, 0.3524], ["H", "4e", 0.3979, 0.7203, 0.8267], ["H", "4e", 0.4399, 0.5364, 0.6982], ["N", "4e", 0.1379, 0.5314, 0.3717]], "relaxed_in": "r²SCAN+rVV10", "starting_structure": "a measured one from the Crystallography Open Database"}, "values": {"filled_shells": {"C 2p": {"electrons_per_atom": 2.9, "centre_eV": -3.35, "lower_mark_eV": -7.8, "upper_mark_eV": -0.7}, "H 1s": {"electrons_per_atom": 0.7, "centre_eV": -3.58, "lower_mark_eV": -8.5, "upper_mark_eV": -0.7}, "N 2p": {"electrons_per_atom": 3.5, "centre_eV": -1.66, "lower_mark_eV": -3.0, "upper_mark_eV": -0.6}}, "shares_within_0.3_eV_of_the_valence_band_top_percent": {"C 2p": 57, "N 2p": 24, "H 1s": 17, "the rest": 1}, "shares_within_0.3_eV_of_the_conduction_band_bottom_percent": {"C 2p": 47, "N 2p": 35, "H 1s": 5, "the rest": 13}, "shares_of_the_highest_filled_state_percent": {"C 2p": 57, "N 2p": 24, "H 1s": 19, "the rest": 1}, "shares_of_the_lowest_empty_state_percent": {"C 2p": 45, "N 2p": 35, "H 1s": 5, "the rest": 16}}, "ground_state": {"method": "r²SCAN+rVV10", "program": "our DFT code", "energy_above_hull_meV_per_atom": 176, "magnetic_order": "none"}, "notes_on_the_results": {"notes": ["The remaining notes are on the crystal's structure and ground state.", "Its volume ends 9% smaller than in the measured structure from which it began. The calculation leaves out thermal and zero-point expansion."]}, "run_times": {"this_property": ["Our DFT code, r²SCAN+rVV10 single point with density of states (40 atoms, 4×4×4 k-mesh, 567-point k-mesh for the density of states): 35 s on 16 vCPUs (AMD EPYC)."]}}